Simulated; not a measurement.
{"material": "amorphous Al₀.₇Ga₀.₃O₁.₂₉N₀.₁₄ on 4H-SiC", "family": "amorphous insulators on GaN and silicon carbide", "design": {"channel": "4H-SiC", "host": "Al", "guest": "Ga", "share": 0.3, "nitrogen": 0.1}, "what": "one periodic stack of amorphous Al₀.₇Ga₀.₃O₁.₂₉N₀.₁₄ and 4H-SiC(0001), with two interfaces", "formula": "Al35Ga15C120H24N8O75Si120", "method": "Quenched from the melt with the learned potential PET-MAD, and partly relaxed in r²SCAN with the channel's inner planes held. The barriers use this stack's line-up, HSE06 edges for the channel, and dielectric-dependent PBE0 edges for the vibrating glass. The channel is two mirrored halves, whose backs are capped with hydrogen and face each other across a gap.", "check_against_measurements": {"summary": "Barriers for holes were compared with 18 photoemission values from three groups, mostly of simple oxides on GaN. A change of insulator within one group's values was 0.63 eV off, against 1.03 eV for predicting no change, but among the metal oxides alone it was hardly better than predicting no change. Barriers for electrons failed the same check (1.6 eV off, no better than no change), and oxynitrides, the interface's own dipole and the other properties are unchecked.", "properties": {"barrier for holes": {"bar": "missed, with an error in a change of 0.63 eV, where 0.5 was allowed and predicting no change gives 1.03", "least_change_taken_as_resolved": "0.65 eV"}}, "failed": {"barrier for electrons": "an error in a change of 1.63 eV, against a bar of 0.50 and 1.60 for predicting no change"}}, "known_limit": "Against 12 measured cases on GaN and SiC, ten of this method's conduction edges were within about 0.8 eV, as often high as low. MgO's was about 3 eV too low, and that of an oxide of Al and Ti 1.5 eV too high. So a change in the barrier for electrons between insulators was no better than predicting none.", "caveats": ["By our own rule, a cell is partly crystallised if its cations' strongest Bragg peak is over half a perfect crystal's. Glassy ones have 0.15 to 0.4 of it, and some lie between.", "The hybrid's gaps of these glasses can miss those of real films by about 2 eV either way. Silica's is 9.9 eV against a measured 8.9 (Afanas'ev and Stesmans, 2000), and MgO's barriers on GaN are 2.3 eV for holes and 0.1 for electrons, against a measured 1.2 and 2.8 (Supardan and colleagues, 2019)."], "against_photoemission": "This very pair wasn't compared. In the check's Al₂O₃ on 4H-SiC, the insulator's conduction edge over the channel's valence edge is 0.82 eV below one group's measured value, and the barrier for holes is 0.71 eV above one group's measured value. Nitrogen moves the valence edge, and this design may miss by another amount.", "quench_ps": 14.4, "partly_crystallised": false, "strongest_bragg_peak_of_the_cations": 0.324, "barriers_ev": {"electrons": 0.41, "holes": 1.96}, "r2scan_gap_at_one_k_point_ev": 2.797, "largest_force_left_ev_angstrom": 0.097, "structure_from_learned_potential": {"lattice_angstrom": [[9.228, 5.328, 0.0], [-9.228, 5.328, 0.0], [0.0, 0.0, 45.346]], "sites_fractional": [["Si", 0.004, 0.5083, 0.6024], ["Si", 0.1679, 0.8394, 0.6043], ["Si", 0.9991, 0.0077, 0.6064], ["Si", 0.1656, 0.3404, 0.6076], ["Si", 0.3324, 0.6692, 0.6035], ["Si", 0.3365, 0.1718, 0.6052], ["Si", 0.4998, 0.5063, 0.6054], ["Si", 0.6659, 0.842, 0.6031], ["Si", 0.5019, 0.0035, 0.6014], ["Si", 0.6613, 0.3368, 0.6058], ["Si", 0.8339, 0.6702, 0.6043], ["Si", 0.8351, 0.1789, 0.6047], ["C", 0.1694, 0.6748, 0.5897], ["C", 0.3339, 0.0057, 0.5902], ["C", 0.1684, 0.1724, 0.5927], ["C", 0.3322, 0.5028, 0.5911], ["C", 0.4988, 0.8355, 0.589], ["C", 0.4976, 0.3385, 0.5906], ["C", 0.6682, 0.673, 0.5911], ["C", 0.8339, 0.0077, 0.5911], ["C", 0.6662, 0.1726, 0.5903], ["C", 0.8321, 0.5028, 0.5909], ["C", 0.9999, 0.8388, 0.5916], ["C", 0.0036, 0.3407, 0.59], ["Si", 0.1673, 0.6681, 0.5484], ["Si", 0.3331, 0.0013, 0.5486], ["Si", 0.1672, 0.1682, 0.5499], ["Si", 0.3325, 0.4995, 0.5493], ["Si", 0.4997, 0.8332, 0.548], ["Si", 0.499, 0.3339, 0.5491], ["Si", 0.6668, 0.6674, 0.549], ["Si", 0.8338, 0.0016, 0.5492], ["Si", 0.667, 0.1683, 0.5488], ["Si", 0.8325, 0.5, 0.549], ["Si", 0.9999, 0.8345, 0.5493], ["Si", 0.0011, 0.3344, 0.5489], ["C", 0.1667, 0.5, 0.535], ["C", 0.3333, 0.8333, 0.535], ["C", 0.1667, 1.0, 0.535], ["C", 0.3333, 0.3333, 0.535], ["C", 0.5, 0.6667, 0.535], ["C", 0.5, 0.1667, 0.535], ["C", 0.6667, 0.5, 0.535], ["C", 0.8333, 0.8333, 0.535], ["C", 0.6667, 1.0, 0.535], ["C", 0.8333, 0.3333, 0.535], ["C", 0.0, 0.6667, 0.535], ["C", 0.0, 0.1667, 0.535], ["Si", 0.1667, 0.5, 0.4933], ["Si", 0.3333, 0.8333, 0.4933], ["Si", 0.1667, 1.0, 0.4933], ["Si", 0.3333, 0.3333, 0.4933], ["Si", 0.5, 0.6667, 0.4933], ["Si", 0.5, 0.1667, 0.4933], ["Si", 0.6667, 0.5, 0.4933], ["Si", 0.8333, 0.8333, 0.4933], ["Si", 0.6667, 1.0, 0.4933], ["Si", 0.8333, 0.3333, 0.4933], ["Si", 0.0, 0.6667, 0.4933], ["Si", 0.0, 0.1667, 0.4933], ["C", 0.1667, 0.6667, 0.4794], ["C", 0.3333, 0.0, 0.4794], ["C", 0.1667, 0.1667, 0.4794], ["C", 0.3333, 0.5, 0.4794], ["C", 0.5, 0.8333, 0.4794], ["C", 0.5, 0.3333, 0.4794], ["C", 0.6667, 0.6667, 0.4794], ["C", 0.8333, 0.0, 0.4794], ["C", 0.6667, 0.1667, 0.4794], ["C", 0.8333, 0.5, 0.4794], ["C", 0.0, 0.8333, 0.4794], ["C", 0.0, 0.3333, 0.4794], ["Si", 0.1667, 0.6667, 0.4377], ["Si", 0.3333, 0.0, 0.4377], ["Si", 0.1667, 0.1667, 0.4377], ["Si", 0.3333, 0.5, 0.4377], ["Si", 0.5, 0.8333, 0.4377], ["Si", 0.5, 0.3333, 0.4377], ["Si", 0.6667, 0.6667, 0.4377], ["Si", 0.8333, 0.0, 0.4377], ["Si", 0.6667, 0.1667, 0.4377], ["Si", 0.8333, 0.5, 0.4377], ["Si", 0.0, 0.8333, 0.4377], ["Si", 0.0, 0.3333, 0.4377], ["C", 1.0, 0.5, 0.424], ["C", 0.1667, 0.8333, 0.424], ["C", 0.0, 0.0, 0.424], ["C", 0.1667, 0.3333, 0.424], ["C", 0.3333, 0.6667, 0.424], ["C", 0.3333, 0.1667, 0.424], ["C", 0.5, 0.5, 0.424], ["C", 0.6667, 0.8333, 0.424], ["C", 0.5, 1.0, 0.424], ["C", 0.6667, 0.3333, 0.424], ["C", 0.8333, 0.6667, 0.424], ["C", 0.8333, 0.1667, 0.424], ["Si", 1.0, 0.5, 0.3822], ["Si", 0.1667, 0.8333, 0.3822], ["Si", 0.0, 0.0, 0.3822], ["Si", 0.1667, 0.3333, 0.3822], ["Si", 0.3333, 0.6667, 0.3822], ["Si", 0.3333, 0.1667, 0.3822], ["Si", 0.5, 0.5, 0.3822], ["Si", 0.6667, 0.8333, 0.3822], ["Si", 0.5, 1.0, 0.3822], ["Si", 0.6667, 0.3333, 0.3822], ["Si", 0.8333, 0.6667, 0.3822], ["Si", 0.8333, 0.1667, 0.3822], ["C", 0.1667, 0.6667, 0.3683], ["C", 0.3333, 0.0, 0.3683], ["C", 0.1667, 0.1667, 0.3683], ["C", 0.3333, 0.5, 0.3683], ["C", 0.5, 0.8333, 0.3683], ["C", 0.5, 0.3333, 0.3683], ["C", 0.6667, 0.6667, 0.3683], ["C", 0.8333, 0.0, 0.3683], ["C", 0.6667, 0.1667, 0.3683], ["C", 0.8333, 0.5, 0.3683], ["C", 0.0, 0.8333, 0.3683], ["C", 0.0, 0.3333, 0.3683], ["H", 0.1667, 0.6667, 0.3447], ["H", 0.3333, 0.0, 0.3447], ["H", 0.1667, 0.1667, 0.3447], ["H", 0.3333, 0.5, 0.3447], ["H", 0.5, 0.8333, 0.3447], ["H", 0.5, 0.3333, 0.3447], ["H", 0.6667, 0.6667, 0.3447], ["H", 0.8333, 0.0, 0.3447], ["H", 0.6667, 0.1667, 0.3447], ["H", 0.8333, 0.5, 0.3447], ["H", 0.0, 0.8333, 0.3447], ["H", 0.0, 0.3333, 0.3447], ["Si", 0.9951, 0.4947, 0.9991], ["Si", 0.1688, 0.8347, 0.998], ["Si", 0.9979, 0.9979, 0.9995], ["Si", 0.1673, 0.3311, 0.0004], ["Si", 0.3366, 0.6666, 0.0012], ["Si", 0.3317, 0.1651, 0.0001], ["Si", 0.4946, 0.498, 0.0006], ["Si", 0.6679, 0.8338, 0.0013], ["Si", 0.5034, 0.9985, 0.9993], ["Si", 0.6634, 0.333, 0.0008], ["Si", 0.8295, 0.6606, 0.9998], ["Si", 0.8367, 0.1682, 0.9995], ["C", 0.1649, 0.6658, 0.012], ["C", 0.3359, 0.9998, 0.0127], ["C", 0.1657, 0.1627, 0.014], ["C", 0.3317, 0.498, 0.0148], ["C", 0.5017, 0.8354, 0.0149], ["C", 0.4968, 0.3316, 0.014], ["C", 0.6648, 0.664, 0.0136], ["C", 0.8354, 0.0019, 0.014], ["C", 0.6678, 0.1672, 0.013], ["C", 0.8305, 0.4972, 0.0144], ["C", 0.9986, 0.8301, 0.0123], ["C", 0.0011, 0.3325, 0.0138], ["Si", 0.1659, 0.6666, 0.0547], ["Si", 0.3338, 0.9998, 0.0551], ["Si", 0.1664, 0.1658, 0.0555], ["Si", 0.333, 0.4996, 0.0559], ["Si", 0.5004, 0.8342, 0.0559], ["Si", 0.4992, 0.3329, 0.0557], ["Si", 0.6663, 0.666, 0.0555], ["Si", 0.8342, 0.001, 0.0555], ["Si", 0.667, 0.1667, 0.0553], ["Si", 0.8329, 0.4995, 0.0557], ["Si", 0.9998, 0.8326, 0.0549], ["Si", 0.0002, 0.3332, 0.0554], ["C", 0.1667, 0.5, 0.0693], ["C", 0.3333, 0.8333, 0.0693], ["C", 0.1667, 1.0, 0.0693], ["C", 0.3333, 0.3333, 0.0693], ["C", 0.5, 0.6667, 0.0693], ["C", 0.5, 0.1667, 0.0693], ["C", 0.6667, 0.5, 0.0693], ["C", 0.8333, 0.8333, 0.0693], ["C", 0.6667, 1.0, 0.0693], ["C", 0.8333, 0.3333, 0.0693], ["C", 0.0, 0.6667, 0.0693], ["C", 0.0, 0.1667, 0.0693], ["Si", 0.1667, 0.5, 0.1111], ["Si", 0.3333, 0.8333, 0.1111], ["Si", 0.1667, 1.0, 0.1111], ["Si", 0.3333, 0.3333, 0.1111], ["Si", 0.5, 0.6667, 0.1111], ["Si", 0.5, 0.1667, 0.1111], ["Si", 0.6667, 0.5, 0.1111], ["Si", 0.8333, 0.8333, 0.1111], ["Si", 0.6667, 1.0, 0.1111], ["Si", 0.8333, 0.3333, 0.1111], ["Si", 0.0, 0.6667, 0.1111], ["Si", 0.0, 0.1667, 0.1111], ["C", 0.1667, 0.6667, 0.125], ["C", 0.3333, 0.0, 0.125], ["C", 0.1667, 0.1667, 0.125], ["C", 0.3333, 0.5, 0.125], ["C", 0.5, 0.8333, 0.125], ["C", 0.5, 0.3333, 0.125], ["C", 0.6667, 0.6667, 0.125], ["C", 0.8333, 0.0, 0.125], ["C", 0.6667, 0.1667, 0.125], ["C", 0.8333, 0.5, 0.125], ["C", 0.0, 0.8333, 0.125], ["C", 0.0, 0.3333, 0.125], ["Si", 0.1667, 0.6667, 0.1666], ["Si", 0.3333, 0.0, 0.1666], ["Si", 0.1667, 0.1667, 0.1666], ["Si", 0.3333, 0.5, 0.1666], ["Si", 0.5, 0.8333, 0.1666], ["Si", 0.5, 0.3333, 0.1666], ["Si", 0.6667, 0.6667, 0.1666], ["Si", 0.8333, 0.0, 0.1666], ["Si", 0.6667, 0.1667, 0.1666], ["Si", 0.8333, 0.5, 0.1666], ["Si", 0.0, 0.8333, 0.1666], ["Si", 0.0, 0.3333, 0.1666], ["C", 1.0, 0.5, 0.1803], ["C", 0.1667, 0.8333, 0.1803], ["C", 0.0, 0.0, 0.1803], ["C", 0.1667, 0.3333, 0.1803], ["C", 0.3333, 0.6667, 0.1803], ["C", 0.3333, 0.1667, 0.1803], ["C", 0.5, 0.5, 0.1803], ["C", 0.6667, 0.8333, 0.1803], ["C", 0.5, 1.0, 0.1803], ["C", 0.6667, 0.3333, 0.1803], ["C", 0.8333, 0.6667, 0.1803], ["C", 0.8333, 0.1667, 0.1803], ["Si", 1.0, 0.5, 0.2221], ["Si", 0.1667, 0.8333, 0.2221], ["Si", 0.0, 0.0, 0.2221], ["Si", 0.1667, 0.3333, 0.2221], ["Si", 0.3333, 0.6667, 0.2221], ["Si", 0.3333, 0.1667, 0.2221], ["Si", 0.5, 0.5, 0.2221], ["Si", 0.6667, 0.8333, 0.2221], ["Si", 0.5, 1.0, 0.2221], ["Si", 0.6667, 0.3333, 0.2221], ["Si", 0.8333, 0.6667, 0.2221], ["Si", 0.8333, 0.1667, 0.2221], ["C", 0.1667, 0.6667, 0.236], ["C", 0.3333, 0.0, 0.236], ["C", 0.1667, 0.1667, 0.236], ["C", 0.3333, 0.5, 0.236], ["C", 0.5, 0.8333, 0.236], ["C", 0.5, 0.3333, 0.236], ["C", 0.6667, 0.6667, 0.236], ["C", 0.8333, 0.0, 0.236], ["C", 0.6667, 0.1667, 0.236], ["C", 0.8333, 0.5, 0.236], ["C", 0.0, 0.8333, 0.236], ["C", 0.0, 0.3333, 0.236], ["H", 0.1667, 0.6667, 0.2596], ["H", 0.3333, 0.0, 0.2596], ["H", 0.1667, 0.1667, 0.2596], ["H", 0.3333, 0.5, 0.2596], ["H", 0.5, 0.8333, 0.2596], ["H", 0.5, 0.3333, 0.2596], ["H", 0.6667, 0.6667, 0.2596], ["H", 0.8333, 0.0, 0.2596], ["H", 0.6667, 0.1667, 0.2596], ["H", 0.8333, 0.5, 0.2596], ["H", 0.0, 0.8333, 0.2596], ["H", 0.0, 0.3333, 0.2596], ["Al", 0.1468, 0.9997, 0.9404], ["O", 0.8315, 0.6693, 0.6415], ["O", 0.8376, 0.1736, 0.9627], ["O", 0.6767, 0.8451, 0.9662], ["Al", 0.2186, 0.7383, 0.7015], ["Al", 0.6316, 0.489, 0.9429], ["Al", 0.1983, 0.4045, 0.7817], ["O", 0.8349, 0.1136, 0.7554], ["O", 0.7858, 0.2555, 0.861], ["Al", 0.3245, 0.5104, 0.6682], ["N", 0.1236, 0.0843, 0.6991], ["O", 0.8976, 0.8172, 0.7433], ["O", 0.4887, 0.9827, 0.6377], ["O", 0.7705, 0.7782, 0.6929], ["O", 0.8413, 0.6646, 0.8169], ["Ga", 0.7053, 0.446, 0.8147], ["O", 0.1989, 0.3715, 0.7432], ["Al", 0.8288, 0.4312, 0.8775], ["Al", 0.5352, 0.0086, 0.7162], ["Al", 0.1523, 0.8763, 0.8137], ["O", 0.2282, 0.2565, 0.8407], ["O", 0.7163, 0.8203, 0.7867], ["O", 0.2264, 0.5239, 0.8617], ["O", 0.4603, 0.028, 0.749], ["O", 0.4443, 0.2051, 0.8687], ["O", 0.3346, 0.0131, 0.9148], ["O", 0.4781, 0.4986, 0.8632], ["O", 0.0018, 0.9983, 0.963], ["O", 0.6361, 0.3381, 0.6406], ["Al", 0.6688, 0.9476, 0.7724], ["O", 0.2912, 0.4572, 0.9155], ["O", 0.0486, 0.2475, 0.7981], ["O", 0.6458, 0.8396, 0.6397], ["O", 0.1128, 0.5049, 0.776], ["Ga", 0.6347, 0.1438, 0.8326], ["O", 0.0204, 0.5267, 0.6384], ["O", 0.5893, 0.3715, 0.6958], ["O", 0.032, 0.9485, 0.8069], ["O", 0.8091, 0.6337, 0.9634], ["O", 0.4862, 0.4835, 0.9639], ["Al", 0.6791, 0.6255, 0.8437], ["O", 0.7502, 0.4893, 0.7366], ["N", 0.7779, 0.9976, 0.9118], ["O", 0.3401, 0.5117, 0.8052], ["O", 0.873, 0.4309, 0.68], ["Al", 0.8663, 0.2041, 0.7213], ["O", 0.9968, 0.6874, 0.7707], ["O", 0.5194, 0.0045, 0.9618], ["O", 0.5426, 0.2279, 0.8097], ["O", 0.3541, 0.3772, 0.6893], ["Al", 0.9148, 0.6602, 0.7364], ["O", 0.1492, 0.1521, 0.921], ["O", 0.3638, 0.6759, 0.9668], ["O", 0.5792, 0.5234, 0.8093], ["Al", 0.6281, 0.9359, 0.9417], ["O", 0.1761, 0.3229, 0.965], ["N", 0.5025, 0.5132, 0.6436], ["N", 0.7052, 0.4703, 0.8583], ["O", 0.4799, 0.8094, 0.782], ["Al", 0.3537, 0.8438, 0.7651], ["O", 0.3403, 0.6713, 0.64], ["Ga", 0.2031, 0.8011, 0.9177], ["Ga", 0.2507, 0.2518, 0.7203], ["N", 0.3897, 0.9038, 0.6879], ["Ga", 0.3697, 0.1985, 0.8312], ["Al", 0.2989, 0.3207, 0.9377], ["Al", 0.3409, 0.9905, 0.6567], ["Al", 0.4954, 0.3501, 0.6621], ["O", 0.2448, 0.7098, 0.739], ["O", 0.274, 0.9326, 0.7841], ["O", 0.6508, 0.335, 0.9636], ["Al", 0.1187, 0.1393, 0.8108], ["Ga", 0.8758, 0.7958, 0.7858], ["O", 0.5203, 0.7809, 0.9162], ["Al", 0.1296, 0.4664, 0.8989], ["Ga", 0.6653, 0.6891, 0.6591], ["O", 0.3549, 0.1629, 0.6436], ["N", 0.5342, 0.5836, 0.7441], ["O", 0.9732, 0.3134, 0.915], ["Ga", 0.8768, 0.2468, 0.7861], ["O", 0.71, 0.7795, 0.862], ["O", 0.8519, 0.4016, 0.8011], ["O", 0.2015, 0.6313, 0.9207], ["Al", 0.5319, 0.3853, 0.8801], ["Al", 0.5569, 0.4366, 0.7305], ["O", 0.0153, 0.5325, 0.8771], ["O", 0.2842, 0.1832, 0.7925], ["Al", 0.0132, 0.5709, 0.7941], ["Al", 0.4799, 0.8266, 0.6595], ["Al", 0.7489, 0.3669, 0.7083], ["O", 0.6148, 0.9077, 0.7309], ["O", 0.1245, 0.6966, 0.8222], ["Al", 0.9747, 0.3563, 0.6611], ["O", 0.6916, 0.1782, 0.7102], ["N", 0.0301, 0.7292, 0.7004], ["Al", 0.3628, 0.6325, 0.9309], ["O", 0.1791, 0.8615, 0.9619], ["O", 0.9981, 0.0204, 0.642], ["Ga", 0.4947, 0.1602, 0.9378], ["O", 0.6699, 0.1983, 0.9191], ["O", 0.8434, 0.2082, 0.6393], ["N", 0.1551, 0.3485, 0.6461], ["O", 0.7113, 0.0878, 0.8028], ["Al", 0.1675, 0.6534, 0.8569], ["O", 0.2639, 0.9977, 0.8407], ["O", 0.9378, 0.3858, 0.7329], ["O", 0.4913, 0.3463, 0.9193], ["Al", 0.6821, 0.7933, 0.8986], ["Al", 0.071, 0.1642, 0.6678], ["Ga", 0.9816, 0.893, 0.7054], ["O", 0.1897, 0.5538, 0.6938], ["Al", 0.8771, 0.6713, 0.926], ["Al", 0.8428, 0.3382, 0.9396], ["O", 0.7051, 0.651, 0.9162], ["Al", 0.3224, 0.4529, 0.8431], ["O", 0.412, 0.2599, 0.7425], ["O", 0.0383, 0.8264, 0.9169], ["Ga", 0.5282, 0.637, 0.7834], ["Ga", 0.7128, 0.1038, 0.8886], ["Ga", 0.9466, 0.6169, 0.6652], ["O", 0.966, 0.2236, 0.6894], ["Ga", 0.9649, 0.1372, 0.9314], ["Al", 0.3846, 0.123, 0.77], ["O", 0.2572, 0.8126, 0.8773], ["O", 0.1799, 0.8513, 0.6405], ["O", 0.33, 0.1635, 0.9622], ["O", 0.8187, 0.4817, 0.917], ["Al", 0.1341, 0.5, 0.7335], ["O", 0.5401, 0.0165, 0.8638], ["O", 0.9666, 0.474, 0.9642], ["Al", 0.3673, 0.0068, 0.8734], ["O", 0.491, 0.6945, 0.6839], ["Ga", 0.6077, 0.7381, 0.7186]]}, "structure_after_r2scan": {"lattice_angstrom": [[9.228, 5.328, 0.0], [-9.228, 5.328, 0.0], [0.0, 0.0, 45.346]], "sites_fractional": [["Si", 0.0026, 0.5049, 0.6026], ["Si", 0.1669, 0.8362, 0.6041], ["Si", 0.9967, 0.0028, 0.6059], ["Si", 0.164, 0.336, 0.6081], ["Si", 0.3311, 0.6657, 0.6035], ["Si", 0.3346, 0.1661, 0.6041], ["Si", 0.498, 0.5021, 0.6052], ["Si", 0.6648, 0.8383, 0.6031], ["Si", 0.5014, 1.0, 0.6014], ["Si", 0.6642, 0.3343, 0.6038], ["Si", 0.8327, 0.667, 0.6042], ["Si", 0.8347, 0.1749, 0.6047], ["C", 0.1681, 0.6712, 0.5899], ["C", 0.3335, 0.0016, 0.5898], ["C", 0.1671, 0.1688, 0.5926], ["C", 0.3307, 0.4991, 0.5913], ["C", 0.4979, 0.8323, 0.589], ["C", 0.4971, 0.3351, 0.5903], ["C", 0.6668, 0.6695, 0.5912], ["C", 0.8322, 0.0042, 0.5909], ["C", 0.6663, 0.1687, 0.59], ["C", 0.8331, 0.5016, 0.5903], ["C", 0.9988, 0.8355, 0.5915], ["C", 0.0028, 0.3377, 0.5902], ["Si", 0.1671, 0.6675, 0.5485], ["Si", 0.333, 0.0004, 0.5484], ["Si", 0.1669, 0.1677, 0.5498], ["Si", 0.3321, 0.4988, 0.5494], ["Si", 0.4996, 0.8327, 0.5481], ["Si", 0.4987, 0.3334, 0.5488], ["Si", 0.6666, 0.667, 0.5491], ["Si", 0.8332, 0.0009, 0.5492], ["Si", 0.667, 0.1672, 0.5486], ["Si", 0.8332, 0.5001, 0.5487], ["Si", 0.9996, 0.8337, 0.5493], ["Si", 0.0011, 0.334, 0.549], ["C", 0.1667, 0.5, 0.535], ["C", 0.3333, 0.8333, 0.535], ["C", 0.1667, 1.0, 0.535], ["C", 0.3333, 0.3333, 0.535], ["C", 0.5, 0.6667, 0.535], ["C", 0.5, 0.1667, 0.535], ["C", 0.6667, 0.5, 0.535], ["C", 0.8333, 0.8333, 0.535], ["C", 0.6667, 1.0, 0.535], ["C", 0.8333, 0.3333, 0.535], ["C", 0.0, 0.6667, 0.535], ["C", 0.0, 0.1667, 0.535], ["Si", 0.1667, 0.5, 0.4933], ["Si", 0.3333, 0.8333, 0.4933], ["Si", 0.1667, 1.0, 0.4933], ["Si", 0.3333, 0.3333, 0.4933], ["Si", 0.5, 0.6667, 0.4933], ["Si", 0.5, 0.1667, 0.4933], ["Si", 0.6667, 0.5, 0.4933], ["Si", 0.8333, 0.8333, 0.4933], ["Si", 0.6667, 1.0, 0.4933], ["Si", 0.8333, 0.3333, 0.4933], ["Si", 0.0, 0.6667, 0.4933], ["Si", 0.0, 0.1667, 0.4933], ["C", 0.1667, 0.6667, 0.4794], ["C", 0.3333, 0.0, 0.4794], ["C", 0.1667, 0.1667, 0.4794], ["C", 0.3333, 0.5, 0.4794], ["C", 0.5, 0.8333, 0.4794], ["C", 0.5, 0.3333, 0.4794], ["C", 0.6667, 0.6667, 0.4794], ["C", 0.8333, 0.0, 0.4794], ["C", 0.6667, 0.1667, 0.4794], ["C", 0.8333, 0.5, 0.4794], ["C", 0.0, 0.8333, 0.4794], ["C", 0.0, 0.3333, 0.4794], ["Si", 0.1667, 0.6667, 0.4377], ["Si", 0.3333, 0.0, 0.4377], ["Si", 0.1667, 0.1667, 0.4377], ["Si", 0.3333, 0.5, 0.4377], ["Si", 0.5, 0.8333, 0.4377], ["Si", 0.5, 0.3333, 0.4377], ["Si", 0.6667, 0.6667, 0.4377], ["Si", 0.8333, 0.0, 0.4377], ["Si", 0.6667, 0.1667, 0.4377], ["Si", 0.8333, 0.5, 0.4377], ["Si", 0.0, 0.8333, 0.4377], ["Si", 0.0, 0.3333, 0.4377], ["C", 1.0, 0.5, 0.424], ["C", 0.1667, 0.8333, 0.424], ["C", 0.0, 0.0, 0.424], ["C", 0.1667, 0.3333, 0.424], ["C", 0.3333, 0.6667, 0.424], ["C", 0.3333, 0.1667, 0.424], ["C", 0.5, 0.5, 0.424], ["C", 0.6667, 0.8333, 0.424], ["C", 0.5, 1.0, 0.424], ["C", 0.6667, 0.3333, 0.424], ["C", 0.8333, 0.6667, 0.424], ["C", 0.8333, 0.1667, 0.424], ["Si", 1.0, 0.5, 0.3822], ["Si", 0.1667, 0.8333, 0.3822], ["Si", 0.0, 0.0, 0.3822], ["Si", 0.1667, 0.3333, 0.3822], ["Si", 0.3333, 0.6667, 0.3822], ["Si", 0.3333, 0.1667, 0.3822], ["Si", 0.5, 0.5, 0.3822], ["Si", 0.6667, 0.8333, 0.3822], ["Si", 0.5, 1.0, 0.3822], ["Si", 0.6667, 0.3333, 0.3822], ["Si", 0.8333, 0.6667, 0.3822], ["Si", 0.8333, 0.1667, 0.3822], ["C", 0.1667, 0.6667, 0.3683], ["C", 0.3333, 0.0, 0.3683], ["C", 0.1667, 0.1667, 0.3683], ["C", 0.3333, 0.5, 0.3683], ["C", 0.5, 0.8333, 0.3683], ["C", 0.5, 0.3333, 0.3683], ["C", 0.6667, 0.6667, 0.3683], ["C", 0.8333, 0.0, 0.3683], ["C", 0.6667, 0.1667, 0.3683], ["C", 0.8333, 0.5, 0.3683], ["C", 0.0, 0.8333, 0.3683], ["C", 0.0, 0.3333, 0.3683], ["H", 0.1667, 0.6667, 0.3447], ["H", 0.3333, 0.0, 0.3447], ["H", 0.1667, 0.1667, 0.3447], ["H", 0.3333, 0.5, 0.3447], ["H", 0.5, 0.8333, 0.3447], ["H", 0.5, 0.3333, 0.3447], ["H", 0.6667, 0.6667, 0.3447], ["H", 0.8333, 0.0, 0.3447], ["H", 0.6667, 0.1667, 0.3447], ["H", 0.8333, 0.5, 0.3447], ["H", 0.0, 0.8333, 0.3447], ["H", 0.0, 0.3333, 0.3447], ["Si", 0.9962, 0.4933, 0.9994], ["Si", 0.1689, 0.8328, 0.9983], ["Si", 0.9981, 0.9963, 0.9998], ["Si", 0.1676, 0.3293, 0.0003], ["Si", 0.3363, 0.6649, 0.001], ["Si", 0.3321, 0.1635, 0.0002], ["Si", 0.495, 0.497, 0.0008], ["Si", 0.6681, 0.8312, 0.0017], ["Si", 0.5037, 0.9963, 0.9995], ["Si", 0.6639, 0.3315, 0.001], ["Si", 0.83, 0.6589, 0.0001], ["Si", 0.8373, 0.1668, 0.9998], ["C", 0.1655, 0.6645, 0.0122], ["C", 0.3364, 0.9984, 0.0127], ["C", 0.1661, 0.1614, 0.0141], ["C", 0.3316, 0.4969, 0.0147], ["C", 0.5015, 0.8329, 0.0149], ["C", 0.4972, 0.3304, 0.0141], ["C", 0.6654, 0.6623, 0.0139], ["C", 0.8353, 0.0001, 0.0141], ["C", 0.668, 0.1656, 0.013], ["C", 0.8314, 0.4959, 0.0145], ["C", 0.9989, 0.8287, 0.0125], ["C", 0.002, 0.3311, 0.014], ["Si", 0.166, 0.6663, 0.0547], ["Si", 0.334, 0.9996, 0.0551], ["Si", 0.1665, 0.1656, 0.0555], ["Si", 0.3329, 0.4993, 0.0558], ["Si", 0.5002, 0.8338, 0.0559], ["Si", 0.4991, 0.3327, 0.0557], ["Si", 0.6663, 0.6656, 0.0556], ["Si", 0.8343, 0.0008, 0.0556], ["Si", 0.667, 0.1664, 0.0553], ["Si", 0.8329, 0.4992, 0.0557], ["Si", 0.9997, 0.8322, 0.0549], ["Si", 0.0005, 0.3329, 0.0554], ["C", 0.1667, 0.5, 0.0693], ["C", 0.3333, 0.8333, 0.0693], ["C", 0.1667, 1.0, 0.0693], ["C", 0.3333, 0.3333, 0.0693], ["C", 0.5, 0.6667, 0.0693], ["C", 0.5, 0.1667, 0.0693], ["C", 0.6667, 0.5, 0.0693], ["C", 0.8333, 0.8333, 0.0693], ["C", 0.6667, 1.0, 0.0693], ["C", 0.8333, 0.3333, 0.0693], ["C", 0.0, 0.6667, 0.0693], ["C", 0.0, 0.1667, 0.0693], ["Si", 0.1667, 0.5, 0.1111], ["Si", 0.3333, 0.8333, 0.1111], ["Si", 0.1667, 1.0, 0.1111], ["Si", 0.3333, 0.3333, 0.1111], ["Si", 0.5, 0.6667, 0.1111], ["Si", 0.5, 0.1667, 0.1111], ["Si", 0.6667, 0.5, 0.1111], ["Si", 0.8333, 0.8333, 0.1111], ["Si", 0.6667, 1.0, 0.1111], ["Si", 0.8333, 0.3333, 0.1111], ["Si", 0.0, 0.6667, 0.1111], ["Si", 0.0, 0.1667, 0.1111], ["C", 0.1667, 0.6667, 0.125], ["C", 0.3333, 0.0, 0.125], ["C", 0.1667, 0.1667, 0.125], ["C", 0.3333, 0.5, 0.125], ["C", 0.5, 0.8333, 0.125], ["C", 0.5, 0.3333, 0.125], ["C", 0.6667, 0.6667, 0.125], ["C", 0.8333, 0.0, 0.125], ["C", 0.6667, 0.1667, 0.125], ["C", 0.8333, 0.5, 0.125], ["C", 0.0, 0.8333, 0.125], ["C", 0.0, 0.3333, 0.125], ["Si", 0.1667, 0.6667, 0.1666], ["Si", 0.3333, 0.0, 0.1666], ["Si", 0.1667, 0.1667, 0.1666], ["Si", 0.3333, 0.5, 0.1666], ["Si", 0.5, 0.8333, 0.1666], ["Si", 0.5, 0.3333, 0.1666], ["Si", 0.6667, 0.6667, 0.1666], ["Si", 0.8333, 0.0, 0.1666], ["Si", 0.6667, 0.1667, 0.1666], ["Si", 0.8333, 0.5, 0.1666], ["Si", 0.0, 0.8333, 0.1666], ["Si", 0.0, 0.3333, 0.1666], ["C", 1.0, 0.5, 0.1803], ["C", 0.1667, 0.8333, 0.1803], ["C", 0.0, 0.0, 0.1803], ["C", 0.1667, 0.3333, 0.1803], ["C", 0.3333, 0.6667, 0.1803], ["C", 0.3333, 0.1667, 0.1803], ["C", 0.5, 0.5, 0.1803], ["C", 0.6667, 0.8333, 0.1803], ["C", 0.5, 1.0, 0.1803], ["C", 0.6667, 0.3333, 0.1803], ["C", 0.8333, 0.6667, 0.1803], ["C", 0.8333, 0.1667, 0.1803], ["Si", 1.0, 0.5, 0.2221], ["Si", 0.1667, 0.8333, 0.2221], ["Si", 0.0, 0.0, 0.2221], ["Si", 0.1667, 0.3333, 0.2221], ["Si", 0.3333, 0.6667, 0.2221], ["Si", 0.3333, 0.1667, 0.2221], ["Si", 0.5, 0.5, 0.2221], ["Si", 0.6667, 0.8333, 0.2221], ["Si", 0.5, 1.0, 0.2221], ["Si", 0.6667, 0.3333, 0.2221], ["Si", 0.8333, 0.6667, 0.2221], ["Si", 0.8333, 0.1667, 0.2221], ["C", 0.1667, 0.6667, 0.236], ["C", 0.3333, 0.0, 0.236], ["C", 0.1667, 0.1667, 0.236], ["C", 0.3333, 0.5, 0.236], ["C", 0.5, 0.8333, 0.236], ["C", 0.5, 0.3333, 0.236], ["C", 0.6667, 0.6667, 0.236], ["C", 0.8333, 0.0, 0.236], ["C", 0.6667, 0.1667, 0.236], ["C", 0.8333, 0.5, 0.236], ["C", 0.0, 0.8333, 0.236], ["C", 0.0, 0.3333, 0.236], ["H", 0.1667, 0.6667, 0.2596], ["H", 0.3333, 0.0, 0.2596], ["H", 0.1667, 0.1667, 0.2596], ["H", 0.3333, 0.5, 0.2596], ["H", 0.5, 0.8333, 0.2596], ["H", 0.5, 0.3333, 0.2596], ["H", 0.6667, 0.6667, 0.2596], ["H", 0.8333, 0.0, 0.2596], ["H", 0.6667, 0.1667, 0.2596], ["H", 0.8333, 0.5, 0.2596], ["H", 0.0, 0.8333, 0.2596], ["H", 0.0, 0.3333, 0.2596], ["Al", 0.1468, 0.9938, 0.9407], ["O", 0.8258, 0.6616, 0.6415], ["O", 0.8411, 0.1729, 0.9631], ["O", 0.6759, 0.838, 0.9666], ["Al", 0.2109, 0.73, 0.7009], ["Al", 0.6305, 0.4852, 0.9438], ["Al", 0.2004, 0.4013, 0.7819], ["O", 0.824, 0.1067, 0.7569], ["O", 0.79, 0.2451, 0.8627], ["Al", 0.3178, 0.5033, 0.6696], ["N", 0.1069, 0.0721, 0.6979], ["O", 0.8937, 0.8064, 0.7436], ["O", 0.4881, 0.978, 0.6377], ["O", 0.7618, 0.7668, 0.6934], ["O", 0.8387, 0.6587, 0.8189], ["Ga", 0.714, 0.4307, 0.818], ["O", 0.1836, 0.3599, 0.7438], ["Al", 0.8323, 0.4207, 0.8791], ["Al", 0.5291, 0.9972, 0.7165], ["Al", 0.1517, 0.8713, 0.8138], ["O", 0.2374, 0.25, 0.8408], ["O", 0.7011, 0.7946, 0.7863], ["O", 0.2314, 0.5194, 0.8608], ["O", 0.4399, 0.0185, 0.7467], ["O", 0.4408, 0.1972, 0.8696], ["O", 0.3363, 0.0067, 0.9152], ["O", 0.4834, 0.4932, 0.8636], ["O", 0.0022, 0.9961, 0.9632], ["O", 0.6481, 0.3363, 0.6388], ["Al", 0.657, 0.9319, 0.7753], ["O", 0.2911, 0.4495, 0.9153], ["O", 0.0547, 0.2426, 0.7989], ["O", 0.6422, 0.8315, 0.6398], ["O", 0.1268, 0.5115, 0.7768], ["Ga", 0.6385, 0.1268, 0.835], ["O", 0.0154, 0.5191, 0.6388], ["O", 0.5536, 0.3233, 0.6927], ["O", 0.029, 0.9417, 0.808], ["O", 0.8088, 0.6297, 0.9638], ["O", 0.486, 0.4825, 0.9642], ["Al", 0.6832, 0.6162, 0.8452], ["O", 0.7245, 0.4787, 0.7296], ["N", 0.7778, 0.989, 0.9132], ["O", 0.3485, 0.4999, 0.8048], ["O", 0.8615, 0.4191, 0.6801], ["Al", 0.8631, 0.2062, 0.7234], ["O", 0.9612, 0.651, 0.7704], ["O", 0.5201, 0.9997, 0.9619], ["O", 0.5633, 0.2246, 0.8138], ["O", 0.3549, 0.3901, 0.695], ["Al", 0.8942, 0.6388, 0.735], ["O", 0.1488, 0.145, 0.9209], ["O", 0.3613, 0.6742, 0.9665], ["O", 0.5803, 0.4948, 0.8106], ["Al", 0.6238, 0.924, 0.9421], ["O", 0.1757, 0.3184, 0.9649], ["N", 0.4975, 0.5004, 0.6439], ["N", 0.7095, 0.4625, 0.8606], ["O", 0.4719, 0.8311, 0.7854], ["Al", 0.3425, 0.8378, 0.7647], ["O", 0.3379, 0.665, 0.64], ["Ga", 0.2038, 0.7954, 0.9177], ["Ga", 0.2213, 0.2389, 0.7193], ["N", 0.3849, 0.8945, 0.6875], ["Ga", 0.3845, 0.1954, 0.83], ["Al", 0.2972, 0.3127, 0.9378], ["Al", 0.3404, 0.9842, 0.6565], ["Al", 0.5025, 0.3359, 0.6571], ["O", 0.2398, 0.7029, 0.7382], ["O", 0.2382, 0.912, 0.7793], ["O", 0.65, 0.3324, 0.9639], ["Al", 0.1245, 0.1335, 0.8117], ["Ga", 0.8718, 0.7819, 0.7864], ["O", 0.5203, 0.7712, 0.9164], ["Al", 0.1314, 0.4594, 0.8983], ["Ga", 0.6568, 0.6798, 0.6595], ["O", 0.3573, 0.1575, 0.6423], ["N", 0.5205, 0.5659, 0.7433], ["O", 0.9758, 0.3074, 0.9152], ["Ga", 0.8753, 0.2286, 0.7895], ["O", 0.7116, 0.7721, 0.8625], ["O", 0.8629, 0.3902, 0.8039], ["O", 0.2037, 0.6258, 0.9199], ["Al", 0.5327, 0.3769, 0.8809], ["Al", 0.5105, 0.4121, 0.7229], ["O", 0.0181, 0.522, 0.8763], ["O", 0.2876, 0.1729, 0.7925], ["Al", 0.0134, 0.5611, 0.7939], ["Al", 0.4766, 0.8196, 0.6593], ["Al", 0.7222, 0.3475, 0.7053], ["O", 0.6036, 0.8946, 0.7326], ["O", 0.1216, 0.6915, 0.8218], ["Al", 0.9706, 0.3512, 0.6618], ["O", 0.6859, 0.1675, 0.711], ["N", 0.0218, 0.7196, 0.7001], ["Al", 0.3619, 0.6238, 0.9311], ["O", 0.1783, 0.8579, 0.9622], ["O", 0.9891, 0.0105, 0.6413], ["Ga", 0.4968, 0.1563, 0.9382], ["O", 0.6734, 0.1971, 0.9197], ["O", 0.8456, 0.2, 0.6396], ["N", 0.1523, 0.3401, 0.647], ["O", 0.722, 0.0686, 0.8073], ["Al", 0.1687, 0.6472, 0.8562], ["O", 0.2808, 0.9928, 0.8383], ["O", 0.9371, 0.387, 0.7346], ["O", 0.492, 0.3408, 0.92], ["Al", 0.6833, 0.7863, 0.899], ["Al", 0.0509, 0.1508, 0.6672], ["Ga", 0.9712, 0.8802, 0.7054], ["O", 0.1822, 0.5452, 0.6935], ["Al", 0.8785, 0.6641, 0.9265], ["Al", 0.8484, 0.3346, 0.9403], ["O", 0.7062, 0.6436, 0.9165], ["Al", 0.3279, 0.4456, 0.8432], ["O", 0.3782, 0.2387, 0.7395], ["O", 0.0386, 0.8202, 0.9171], ["Ga", 0.5361, 0.5979, 0.7833], ["Ga", 0.7151, 0.0968, 0.8906], ["Ga", 0.9381, 0.6061, 0.6653], ["O", 0.96, 0.2207, 0.6908], ["Ga", 0.9647, 0.1303, 0.9325], ["Al", 0.3448, 0.0969, 0.7641], ["O", 0.2505, 0.8071, 0.8769], ["O", 0.1799, 0.8489, 0.6402], ["O", 0.3297, 0.1603, 0.9623], ["O", 0.8279, 0.4782, 0.9178], ["Al", 0.1301, 0.4963, 0.7343], ["O", 0.5405, 0.0063, 0.8667], ["O", 0.97, 0.4719, 0.9645], ["Al", 0.3683, 0.001, 0.8736], ["O", 0.4873, 0.6877, 0.6839], ["Ga", 0.5985, 0.7275, 0.7197]]}, "definitions": "The barrier for holes is the channel's valence edge less the insulator's, and that for electrons is the insulator's conduction edge less the channel's. By our own rule, the glass's valence edge passes over one filled level for every 20 anions, which in oxides usually puts it 0.2 to 0.7 eV under the highest, and with nitrogen can put it further. Its conduction edge passes over up to as many empty levels that are spread over fewer than ten atoms.", "run_times": ["r²SCAN and HSE06 on the channel's crystal (8 atoms): 8 s on 16 vCPUs (Intel Xeon).", "melt, quench and vibrations of the glass with PET-MAD, 6 runs (124 atoms): 2,344 to 2,467 s each on 4 vCPUs (AMD EPYC).", "r²SCAN relaxation of the glass in the DFT code, 6 runs (124 atoms): 138 to 359 s each on 16 vCPUs (AMD EPYC).", "levels of the glass in the DFT code, once with HSE06 and twice with dielectric-dependent PBE0, 6 runs (124 atoms): 211 to 644 s each on 16 vCPUs (AMD EPYC, Intel Xeon).", "melt and quench of the insulator on the channel with PET-MAD, 10 runs (301 atoms): 764 to 3,378 s each on 16 vCPUs (AMD EPYC, Intel Xeon).", "r²SCAN relaxation of the stack in the DFT code, 10 runs (397 atoms): 157 to 573 s each on 16 vCPUs (AMD EPYC, Intel Xeon)."]}